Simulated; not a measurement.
{"formula": "CaRhF6", "space_group": "R-3", "property": "band gap and magnetic moments under pressure", "method": {"name": "r²SCAN, from cells of slightly less and more volume with the shape and atoms relaxed, at 0 K", "program": "dft", "known_error": "In our tests of r²SCAN on nine mostly stiff crystals without moments, the gap's dE/d ln V was on average 1.0 eV from the measured one and its dE/dP 7 meV per GPa, though a soft crystal's error per GPa can be many times that, and those tests say nothing of a magnet's slopes."}, "notes": ["The remaining notes are on the crystal's structure and ground state.", "r²SCAN can choose the wrong magnetic order, or give one to a crystal that really has none."], "caution": "Some of these results are doubtful; see the notes after them.", "values": {"gap_slope_with_pressure_meV_per_GPa": -29.1, "gap_slope_with_log_volume_eV": 0.38, "least_direct_gap_slope_with_log_volume_eV": 0.34, "log_moment_slope_with_log_volume": 0.01, "hydrostatic_bulk_modulus_GPa": 13.1}, "structure": {"cell": {"a": 5.253, "c": 14.627}, "sites": [["Ca", "3a", 0, 0, 0], ["Rh", "3b", 0, 0, 0.5], ["F", "18f", -0.0042, 0.2928, 0.4231]], "relaxed_in": "r²SCAN", "starting_structure": "a calculated one from the Materials Project"}, "ground_state": {"method": "r²SCAN", "program": "dft", "energy_above_hull_meV_per_atom": 0, "band_gap_eV": 0.37, "magnetic_order": "ferromagnetic", "kind_of_order_is_decided_in_this_method": false}, "notes_on_the_results": {"notes": ["With 1% less and more volume (steps of 0.01 in ln V), and the shape and atoms relaxed, in the same magnetic order, the pressure changes by +0.14 and −0.12 GPa, which is a bulk modulus of 13.1 GPa. Each 1% of volume changes a by 0.54% and c by −0.08%.", "The r²SCAN gap changes by −4 meV when squeezed and by +4 meV when stretched, so dE/d ln V is 0.38 eV and dE/dP is −29.1 meV per GPa.", "The least direct gap changes by −3 meV when squeezed and by +3 meV when stretched, so its dE/d ln V is 0.34 eV and its dE/dP is −25.8 meV per GPa.", "The integral of the spin density's size, which is 0.14 μB per atom, changes by −0.02% when squeezed and by +0.01% when stretched, so d ln m/d ln V is 0.01. The net moment doesn't change.", "Its elastic constants give a hydrostatic bulk modulus of 14.0 GPa instead, so the modulus and any slopes are rough.", "A slope of under 1 eV in the volume is within the method's error, so even its sign is unsure.", "The remaining notes are on the crystal's structure and ground state.", "Learned potentials relaxed some other structures of this formula and put them higher, and DFT didn't calculate them, so one may still be lower.", "The magnetic order is undecided, since the lowest states are too close to rank with confidence.", "The gap depends on the order: in r²SCAN and on the same k-points, another state, with opposed spins and no net moment, has a gap that is 0.12 eV wider.", "Without a U, the gap in r²SCAN of a compound with moments on an open d shell can be several times too narrow.", "The ground state leaves out spin–orbit coupling, which is strong on Rh, and can change or remove the moments, and with them the order and any gap."]}, "run_times": {"this_property": ["r²SCAN relaxation in a fixed cell, 5 runs (8 atoms, 7×7×7 k-mesh, spin-polarised): from 11 s (2 steps) to 41 s (4 steps) on 16 vCPUs, summing to 2.0 min.", "r²SCAN single point with band energies, 3 runs (8 atoms, 7×7×7 k-mesh, bands at 52 k-points, spin-polarised): 12 to 15 s each on 16 vCPUs, summing to 39 s.", "Together these used 42 vCPU-minutes."]}}